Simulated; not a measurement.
{"formula": "NiMnSe2", "space_group": "P-3m1", "property": "effective masses", "method": {"name": "r²SCAN without spin–orbit coupling or phonons, as the bare bands' conductivity masses, averaged over each edge's carriers at 300 K", "program": "The DFT code and BoltzTraP2 26.3.1", "known_error": "We have no test on magnets, whose masses depend strongly on the functional."}, "notes": ["A carrier's mass is the harmonic mean over directions.", "The distance to the next band is the least at one k-point, among the states within 0.1 eV of the edge.", "A density-of-states mass is that of one band with both spins which would hold as many carriers.", "Spin–orbit coupling splits a degenerate valence top, and can make the holes' density-of-states mass lighter.", "The moments are held in their order, which a real crystal may have lost at 300 K. Another order, even of nearly the same energy, can halve or double a heavy mass.", "Coordinates of k are in the reciprocal axes of the conventional cell.", "The remaining notes are on the crystal's structure and ground state.", "r²SCAN's large moments can open a gap in a chalcogenide or pnictide of Fe, Co or Ni that is really a metal, as FeSe is, though a real gap may also be over twice as wide.", "r²SCAN can choose the wrong magnetic order, or give one to a crystal that really has none."], "caution": "Some of these results are doubtful; see the notes after them.", "values": {"electron_mass_mₑ": 0.56, "electron_masses_by_direction_mₑ": {"in the ab plane": 0.49, "along c": 0.79}, "electron_density_of_states_mass_mₑ": 1.2, "effective_density_of_conduction_states_at_300_K_per_cm3": 3.2e+19, "conduction_bottom_at": "near k = (0, 0.26, 0.36)", "distance_to_the_next_conduction_band_of_its_spin_eV": 0.58, "distance_to_the_conduction_bottom_of_the_other_spin_eV": 0.62, "hole_mass_mₑ": 0.6, "hole_masses_by_direction_mₑ": {"in the ab plane": 0.73, "along c": 0.44}, "hole_density_of_states_mass_mₑ": 0.69, "effective_density_of_valence_states_at_300_K_per_cm3": 1.4e+19, "valence_top_at": "A", "distance_to_the_next_valence_band_of_its_spin_eV": 0.0, "distance_to_the_valence_top_of_the_other_spin_eV": 0.24}, "structure": {"cell": {"a": 3.727, "c": 5.924}, "sites": [["Ni", "1a", 0, 0, 0], ["Mn", "1b", 0, 0, 0.5], ["Se", "2d", "1/3", "2/3", 0.2335]], "relaxed_in": "r²SCAN", "starting_structure": "a calculated one from the Alexandria database"}, "ground_state": {"method": "r²SCAN", "program": "dft", "energy_above_hull_meV_per_atom": 12, "magnetic_order": "ferrimagnetic"}, "notes_on_the_results": {"notes": ["Two bands of one spin meet at the valence top.", "The gap of these bands, 0.21 eV, is well under HSE06's, 1.30, but HSE06 can overstate the gaps of such compounds, so either may be the nearer.", "The real crystal may be a metal, without these band edges."]}, "run_times": {"this_property": ["r²SCAN single point with band energies, 6 runs (4 atoms, 700 k-points, spin-polarised): from 9 s (bands at 1 k-point) to 23 s (bands at 320 k-points) on 4 vCPUs (AMD EPYC), summing to 1.7 min.", "BoltzTraP2, band interpolation and Boltzmann transport (4 atoms, 6 bands, 591 irreducible k-points): 14 s on 4 vCPUs (AMD EPYC).", "Together these used 7.7 vCPU-minutes."]}}